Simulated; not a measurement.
{"formula": "Ba4MnSn3O12", "space_group": "Im-3m", "property": "Mössbauer parameters", "of": {"nucleus": "119Sn"}, "method": {"name": "r²SCAN", "program": "dft", "known_error": "In our tests its isomer shifts missed 27 measured ones by 0.12 mm/s on average, and its splittings were typically a quarter off, and too large for tin(II)."}, "notes": ["Those differ slightly, which adds to the error of any difference between the runs, and can by itself fail a check.", "The parameters are for atoms at rest. Velocities are for the γ ray of 23.87 keV. They are calculated without the U, on the structure and in the magnetic order that r²SCAN+U gave. The splitting has the sign of eQVzz, for the excited level's tabulated quadrupole moment Q of −132 mb (Stone, IAEA, INDC(NDS)-0833, 2021).", "The hyperfine field rests on the calculated magnetic order, leaves out its orbital and dipolar parts, and isn't given as a value. At Sb in Pd₂MnSb it was 15% too large (Phys. Rev. C 13, OSTI 7362589).", "The isomer shift is against CaSnO₃ or SnO₂, from the density at the nucleus by a straight line that is fitted to the measured shifts of 27 sites. How well it ranks similar crystals hasn't been tested.", "Spin–orbit coupling is left out, which can move the gradients at and beside Sn. In our tests it moved some heavy elements' by next to nothing, and Bi's in Bi₂Se₃ by over half.", "The gradients are those of the magnetic state, whose order, uneven filling of the orbitals or slight distortion can give a site a gradient or an asymmetry that the structure's symmetry forbids.", "The remaining notes are on the crystal's structure and ground state.", "In our tests on oxides, the gap in r²SCAN with a U missed measured ones by 0.5 eV on average, and was about as often too wide as too narrow.", "r²SCAN+U can choose the wrong magnetic order, or give one to a crystal that really has none."], "caution": "The crystal's structure or ground state is in some doubt; see the notes after the results.", "values": {"sites": {"Sn": {"isomer_shift_mm_per_s": 0.06, "quadrupole_splitting_mm_per_s": -0.4, "Vzz_1e21_V_per_m2": 4.84, "asymmetry": 0, "Vzz_axis": "along ⟨100⟩ (towards a neighbouring O)", "contact_hyperfine_field_T": null}}}, "structure": {"cell": {"a": 8.154}, "sites": [["Ba", "8c", 0.25, 0.25, 0.25], ["Mn", "2a", 0, 0, 0], ["Sn", "6b", 0, 0.5, 0.5], ["O", "12d", 0.25, 0, 0.5], ["O", "12e", 0.2413, 0, 0]], "relaxed_in": "r²SCAN+U (U = 1.7 eV on Mn)", "starting_structure": "a calculated one from the Alexandria database"}, "ground_state": {"method": "r²SCAN+U", "program": "dft", "energy_above_hull_meV_per_atom": 41, "magnetic_order": "ferromagnetic", "kind_of_order_is_decided_in_this_method": false}, "notes_on_the_results": {"notes": ["At Sn the calculation gives a contact hyperfine field of +3.5 T, counted as positive along the crystal's net spin moment.", "By Löwdin's projections, Sn's valence shell holds 0.74 s and 1.50 p electrons, of which the p orbital along the axis of Vzz holds 0.50 electrons, and the two across it 0.50 each on average. These counts move charge from anions to cations, so they compare only between sites with like neighbours, and to about 0.03 electron. In our tests an imbalance of under 0.2 electron followed the gradient poorly. In a few test crystals an s electron was worth about +3.6 mm/s of shift, and a p electron −0.4.", "The remaining notes are on the crystal's structure and ground state.", "The magnetic order is undecided, since the lowest states are too close to rank with confidence. The spins lie 7.1 Å or more apart and hardly couple, so they would be paramagnetic at all but the lowest temperatures.", "The gap depends on the order: in r²SCAN+U and on the same k-points, another state, with opposed spins and no net moment, has a gap that is 0.14 eV wider."]}, "run_times": {"this_property": ["r²SCAN single point, 2 runs (20 atoms, spin-polarised): 14 s (32 k-points) and 23 s (6×6×6 k-mesh) on 4 vCPUs (AMD EPYC).", "r²SCAN single point with electric field gradients (20 atoms, 6×6×6 k-mesh, spin-polarised): 40 s on 4 vCPUs (AMD EPYC).", "r²SCAN single point (20 atoms, 6×6×6 k-mesh, spin-polarised): 1.7 min on 4 vCPUs (Intel Xeon).", "Together these used 12 vCPU-minutes."]}}